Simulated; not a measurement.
{"formula": "CaZn2Ga2", "space_group": "I4/mmm", "property": "relaxed structure and formation energy", "method": {"name": "r²SCAN", "program": "dft", "known_error": "On alloys and other crystals with few anions or none in our tests, it missed measured formation enthalpies by 0.05 eV per atom and volumes by 1.5% on average. Its competing phases and elements may have used one too. Put on one zero, their energies agreed within 0.13 meV per atom in nine of ten, but about one magnetic run in fifty ended in another state."}, "notes": ["A learned potential took the relaxation's first steps, and DFT finished it. No distortion of lower symmetry was looked for, except any that an order of spins or orbitals brings, so the crystal may be unstable against one.", "The hull is built from a list of measured and predicted phases of these elements, in the same method. Most of those were relaxed by a learned potential and then loosely by DFT, which in a few left the potential's cell as it was.", "The states at the Fermi level are averaged over about 0.1 eV.", "The formation energy is relative to fcc Ca, hcp Zn and α-Ga."], "values": {"formation_energy_eV_per_atom": -0.372, "energy_above_hull_meV_per_atom": 38, "cohesive_energy_eV_per_atom": 2.51, "band_gap_eV": 0.0, "states_at_fermi_level_per_eV_per_atom": 0.33, "unenhanced_sommerfeld_coefficient_mJ_per_K2_per_mol_of_atoms": 0.77, "density_g_per_cm3": 5.48, "volume_Å3_per_atom": 18.8, "magnetic_order": "none", "dimensions_of_bonding": 3, "is_polar": false, "nearest_neighbours_Å": {"Zn–Zn": 2.44, "Zn–Ga": 2.57, "Ca–Zn": 3.17}, "neighbours": {"Ca": "8 Zn at 3.17 Å and 8 Ga at 3.44 Å", "Zn": "1 Zn at 2.44 Å, 4 Ga at 2.57 Å and 4 Ca at 3.17 Å", "Ga": "4 Zn at 2.57 Å, 4 Ga at 2.92 Å and 4 Ca at 3.44 Å [distorted cuboctahedron]"}, "lowest_mixture_of_other_formulas": [{"formula": "Ca4Zn51", "space_group": "R-3", "share_of_atoms": 0.373, "formation_energy_eV_per_atom": -0.196, "structure_is_from": "the Materials Project"}, {"formula": "CaGa2", "space_group": "P6_3/mmc", "share_of_atoms": 0.356, "formation_energy_eV_per_atom": -0.601, "structure_is_from": "the Materials Project"}, {"formula": "CaZnGa3", "space_group": "I-4m2", "share_of_atoms": 0.271, "formation_energy_eV_per_atom": -0.438, "structure_is_from": "Alexandria"}], "energy_above_that_mixture_meV_per_atom": 34}, "structure": {"cell": {"a": 4.136, "c": 10.987}, "sites": [["Ca", "2a", 0, 0, 0], ["Zn", "4e", 0, 0, 0.3892], ["Ga", "4d", 0, 0.5, 0.25]], "relaxed_in": "r²SCAN", "before_relaxation": {"source": "a calculated one from the Open Quantum Materials Database", "space_group": "I4/mmm", "cell": {"a": 4.192, "c": 11.098}, "sites": [["Ca", "2a", 0, 0, 0], ["Zn", "4e", 0, 0, 0.3897], ["Ga", "4d", 0, 0.5, 0.25]]}}, "notes_on_the_results": {"notes": ["The crystal lies 38 meV per atom above another structure of this formula, one from Alexandria in space group I4/mmm too but with its atoms arranged differently. That structure has a formation energy of −0.409 eV per atom and 18.8 Å³ per atom, and is listed with 5 atoms in its primitive cell. On its own mesh of k-points, that structure's gap is zero in r²SCAN.", "The relaxed crystal is itself among the listed phases, one built by analogy with a form of CaZn₂Al₂.", "No lower state came from starting with parallel spins."]}, "run_times": {"relaxation_and_ground_state": ["The learned potential PET-MAD, first guess at the structure, which DFT may not use (5 atoms): 11 s on 4 vCPUs (AMD EPYC).", "r²SCAN single point, 5 runs (5 atoms): from 6 s (400 k-points, light settings) to 9 s (400 k-points, spin-polarised, light settings) on 4 vCPUs (AMD EPYC), summing to 40 s.", "r²SCAN relaxation, 2 runs (5 atoms): 11 s (400 k-points, 6 steps) and 18 s (864 k-points, 5 steps) on 4 vCPUs (AMD EPYC).", "r²SCAN single point with band energies (5 atoms, 512 k-points, bands at 187 k-points): 14 s on 4 vCPUs (AMD EPYC).", "Together these used 6.3 vCPU-minutes."]}}